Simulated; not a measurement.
{"formula": "InAlN2", "space_group": "I-42d", "property": "refractive index and optical absorption", "method": {"name": "r²SCAN by independent particles, moved to HSE06's gap, without excitons, local fields, phonons or spin–orbit coupling", "program": "dft", "known_error": "In our tests on 54 crystals with direct gaps over 1.2 eV, it missed the refractive index measured below the gap by 3% on average, while Abbe numbers were about a quarter too high, and absorption near the edge was often only half the measured."}, "notes": ["The onsets share the error of HSE06's gap. In our tests on 150 semiconductors to which it gave 1 to 4 eV, HSE06 missed the measured gap by 0.3 eV on average, and was up to about 1 eV too narrow in ionic ones.", "The remaining notes are on the crystal's structure and ground state.", "The gap in r²SCAN is typically 20 to 30% too narrow, by our tests."], "values": {"refractive_index_at_long_wavelengths": 2.28, "electronic_permittivity": 5.19, "refractive_index_at_589_nm": 2.4, "refractive_index_at_589_nm_by_polarisation": {"across c": 2.41, "along c": 2.37}, "birefringence_at_long_wavelengths": 0.046, "birefringence_at_589_nm": 0.041, "abbe_number": null, "onset_of_direct_absorption_at_1_per_μm_eV": 2.61, "onset_above_band_gap_eV": 0.07, "onset_of_direct_absorption_at_10_per_μm_eV": 3.48, "direct_absorption_at_589_nm_per_μm": 0, "efficiency_of_an_ideal_solar_cell_0.5_μm_thick_by_direct_absorption_percent": 10.3}, "structure": {"cell": {"a": 4.707, "c": 9.184}, "sites": [["In", "4a", 0, 0, 0], ["Al", "4b", 0, 0, 0.5], ["N", "8d", 0.2985, 0.25, 0.125]], "relaxed_in": "r²SCAN", "starting_structure": "a calculated one from the Alexandria database"}, "ground_state": {"method": "r²SCAN", "program": "dft", "energy_above_hull_meV_per_atom": 35, "magnetic_order": "none"}, "notes_on_the_results": {"notes": ["Every transition is moved up by 0.73 eV, which makes the least direct gap 2.54 eV, as in HSE06. That is also its band gap.", "The transition across r²SCAN's least direct gap, at Γ, is allowed: its Kane energy 2|p|²/m is 2.72 eV, as a mean over polarisations (0.00 across c and 8.1 along c). Another strong transition lies only 0.14 eV higher, and isn't counted.", "Some polarisation reaches 1 per μm at 2.55 eV, and at 2.68 eV all of them do, a spread of 0.13 eV. By axis, it is first reached at 2.68 eV across c and 2.55 eV along c.", "Up to 10 eV, the mean ε₂, smoothed, has peaks of 5.6 at 5.9 eV, 6.1 at 6.4 eV, 5.7 at 8.2 eV and 5.9 at 9.2 eV.", "The mean index rises by 0.1630 from 656 to 486 nm, for an Abbe number of 8.6, which doesn't count, since the crystal absorbs at or near those wavelengths.", "Sunlight (AM1.5G) offers 5.7 mA/cm² above the band gap of 2.54 eV, of which a film 500 nm thick on a mirror, with no reflection at its front, absorbs 5.0. With only the radiative loss of a perfect absorber with that gap, a film's efficiency would be 10.3%.", "The remaining notes are on the crystal's structure and ground state.", "Another structure of this formula, one from the Materials Project in space group Pna2_1, lies 22 meV per atom below the crystal."]}, "run_times": {"this_property": ["HSE06 single point with band energies (8 atoms, 5×5×5 k-mesh, bands at 3 k-points): 13 s on 16 vCPUs (AMD EPYC).", "r²SCAN single point with independent-particle optics, 2 runs (8 atoms, 147 k-points): 7 s (1 k-point for the optics, 12 empty bands) and 26 s (24 empty bands) on 4 vCPUs (AMD EPYC).", "Together these used 5.7 vCPU-minutes."]}}